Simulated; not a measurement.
{"formula": "YCr4Fe8", "space_group": "I4/mmm", "property": "magnetocrystalline anisotropy and orbital moments", "method": {"name": "r²SCAN with spin–orbit coupling, in the projected form, by second variation, summed by tetrahedra, without the spins' canting", "program": "dft", "known_error": "On 20 ferromagnetic metals in our tests, given their measured structures and orders, it had the measured easy direction for 16 and the anisotropy constant within a factor of two for 10, but another order can reverse its sign. r²SCAN has no unique form for spins that can tilt. On 60 random magnets with small cells, in the DFT code but with smearing, older PAW data and coarser k-meshes, the spin–orbit part in its multicollinear form, which we trust less, differed from the projected form's by a median of 21%, and had the other sign for 6."}, "notes": ["The anisotropy field is 2K/M, the magnetic hardness is √(K/μ₀M²), and the bound on the energy product is for a coercivity as large as that field.", "The anisotropy is for 0 K, and includes the dipolar energy. We haven't tested the orbital moments against measurements.", "The remaining notes are on the crystal's structure and ground state.", "r²SCAN puts the magnetic metals Cr, Fe and Co too low in energy beside many of their compounds, so one that has been made can seem unstable, most of all where that element is among its competing phases.", "r²SCAN can give a metal moments that are too large, or that the real one lacks, and can choose the wrong order."], "values": {"anisotropy_constant_MJ_per_m3": 0.63, "anisotropy_energy_meV_per_magnetic_atom": 0.055, "easy_axis": "c", "direction_is_clear_of_the_k_point_error": true, "anisotropy_field_T": 1.5, "magnetic_hardness_parameter": 0.83, "bound_on_the_energy_product_kJ_per_m3": 227, "spin_magnetisation_T": 1.07, "orbital_moments_μB": {"spins along c": {"Y": -0.005, "Cr": -0.009, "Fe1": 0.041, "Fe2": 0.053}, "spins along a": {"Y": -0.004, "Cr": -0.006, "Fe1": 0.043, "Fe2": 0.046}}}, "structure": {"cell": {"a": 8.457, "c": 4.706}, "sites": [["Y", "2a", 0, 0, 0], ["Cr", "8i", 0.3745, 0, 0], ["Fe", "8f", 0.25, 0.25, 0.25], ["Fe", "8j", 0.2751, 0.5, 0]], "relaxed_in": "r²SCAN", "starting_structure": "a calculated one from the Materials Project"}, "ground_state": {"method": "r²SCAN", "program": "dft", "energy_above_hull_meV_per_atom": 197, "magnetic_order": "ferrimagnetic"}, "notes_on_the_results": {"notes": ["In the calculated order, spins are parallel out to 2.43 Å, and opposed in all of the Cr–Fe2 pairs at 2.56 Å and in all of the Cr–Fe1 pairs at 2.64 Å. An element's sites are numbered as they come in the structure. The real crystal's pattern can be another.", "Spin–orbit coupling is added to the collinear state by second variation. In r²SCAN the spin moments within atomic spheres are Y −0.29, Cr −0.59, Fe1 2.34, Fe2 2.71 μB. The magnetic atoms are taken to be those of Cr, Fe1 and Fe2.", "The easy axis is c. Spins at right angles to it, along a, cost 0.055 meV per magnetic atom more, so K = 0.63 MJ/m³, to within about 0.01 from the k-points and how they are summed.", "In meV per magnetic atom, the energy along a less that along c is made of +0.051 from spin–orbit coupling in second variation with smearing, +0.002 from removing the smearing and +0.002 from the dipolar fields between the atoms (without a sample's shape). Half the change in each element's spin–orbit energy is Y +0.006, Cr −0.010, Fe +0.054. That splits what two elements cause together equally between them, and would add up to the first part if second order were exact.", "Orbital moments are means over a site's atoms, projected on orthogonalised (Löwdin) atomic orbitals, in second variation, and positive where parallel to the atom's spin.", "The dipolar part is summed over the spin density of the run without spin–orbit coupling. It leaves out each atom's field on itself, taking an atom to be all the points that lie nearest to it.", "In its projected form, r²SCAN sees the spin density only along the direction that is being tested, so a tilt of the spins away from that direction has no exchange field. Symmetry lets the spins cant when they lie along some of these directions. The projected form leaves out the energy of that canting, which can exceed the whole anisotropy, and reverse its sign.", "The finest k-mesh has 2,880 points. The directions' energies are summed on it by tetrahedra, which have no smearing but converge more slowly with the k-mesh. The density, the spin and orbital moments and the elements' shares have a Gaussian smearing of 0.1 eV. The PAW data and the cutoff, of 561 eV, are the defaults of the DFT code.", "The remaining notes are on the crystal's structure and ground state.", "The search of magnetic orders also led to another form, with space group Fmm2 and 13.50 Å³ per atom, which is 39 meV per atom lower, and which the energy above the hull doesn't count."]}, "run_times": {"this_property": ["r²SCAN single point (13 atoms, 360 k-points, spin-polarised): 50 s on 4 vCPUs (Intel Xeon).", "NumPy and SciPy, dipolar sum over the spin density: 7 s on 4 vCPUs (Intel Xeon).", "r²SCAN single point with force-theorem magnetic anisotropy, continued from the converged state (13 atoms, 360 k-points, 2,880-point k-mesh for the non-self-consistent bands, spin-polarised): 6.9 min on 4 vCPUs (Intel Xeon).", "Together these used 32 vCPU-minutes."]}}